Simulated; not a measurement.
{"formula": "Fe4CoRh", "space_group": "C2/m", "property": "electric field gradients and quadrupole couplings", "method": {"name": "r²SCAN", "program": "dft", "known_error": "In our tests on 74 crystals, none a known magnet or with a U, 83 quadrupole couplings lay typically 10% from the measured ones, but small ones can be far off, and in four salts with nearly degenerate d orbitals Fe's Mössbauer splittings were mostly 1.6 to 3 times too large."}, "notes": ["The gradients are for atoms at rest. Vzz is the tensor's principal value of largest size. A coupling is the size of eQVzz/h, for the isotope's tabulated quadrupole moment Q (Stone, IAEA, INDC(NDS)-0833, 2021). A site's number counts its element's sites in the structure's order.", "The gradients are those of the magnetic state, whose order, uneven filling of the orbitals or slight distortion can give a site a gradient or an asymmetry that the structure's symmetry forbids. Where it makes a site's atoms differ, the largest is given. An NQR line leaves out the hyperfine field of that order, which would split it.", "The remaining notes are on the crystal's structure and ground state.", "r²SCAN puts the magnetic metals Cr, Fe and Co too low in energy beside many of their compounds, so one that has been made can seem unstable, most of all where that element is among its competing phases.", "r²SCAN can give a metal moments that are too large, or that the real one lacks, and can choose the wrong order."], "caution": "Some of these results are doubtful; see the notes after them.", "values": {"sites": {"Fe1": {"Vzz_1e21_V_per_m2": 0.76, "asymmetry": 0.7}, "Fe2": {"Vzz_1e21_V_per_m2": 0.67, "asymmetry": 0.47}, "Co": {"Vzz_1e21_V_per_m2": -0.56, "asymmetry": 0.59, "Vzz_axis": "along c", "isotope": "59Co", "quadrupole_coupling_size_MHz": 5.71, "highest_NQR_line_MHz": 1.18}, "Rh": {"Vzz_1e21_V_per_m2": 0.47, "asymmetry": 0.21}}}, "structure": {"cell": {"a": 9.27, "b": 2.886, "c": 5.766, "beta": 107.99}, "sites": [["Fe", "4i", 0.3317, 0, 0.6748], ["Fe", "4i", 0.3343, 0, 0.1585], ["Co", "2a", 0, 0, 0], ["Rh", "2c", 0, 0, 0.5]], "relaxed_in": "r²SCAN", "starting_structure": "a calculated one from the Alexandria database"}, "ground_state": {"method": "r²SCAN", "program": "dft", "energy_above_hull_meV_per_atom": 18, "magnetic_order": "ferromagnetic"}, "notes_on_the_results": {"notes": ["By Löwdin's projections, Co's d orbitals hold 7.77 electrons, and dxy + dx²−y² − (dxz + dyz)/2 − dz² is −0.02, with z along the axis of Vzz. These counts move charge from anions to cations, so they compare only between sites with like neighbours, and to about 0.03 electron. A positive imbalance makes Vzz more positive, but uneven p orbitals, which aren't counted, often outweigh it.", "At Fe1, Fe2 and Rh, a coarser mesh of k-points may change the gradient by up to a quarter, or by 0.04 × 10²¹ V/m² where it is small.", "The remaining notes are on the crystal's structure and ground state.", "The ground state leaves out spin–orbit coupling, which is strong on Rh, and can change or remove the moments, and with them the order and any gap."]}, "run_times": {"this_property": ["r²SCAN single point with electric field gradients, 2 runs (6 atoms, spin-polarised): 87 s (2,940 k-points) and 2.3 min (5,670 k-points) on 16 vCPUs (AMD EPYC).", "r²SCAN single point (6 atoms, 1,152 k-points, spin-polarised): 47 s on 16 vCPUs (AMD EPYC).", "Together these used 72 vCPU-minutes."]}}